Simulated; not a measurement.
{"formula": "Ca2NpTaN5", "space_group": "Cmc2_1", "property": "Bader charges", "method": {"name": "r²SCAN, with Bader's analysis of the density", "program": "our DFT code", "known_error": "In our tests on over 100 crystals, our DFT code's and VASP's mean charges of an element differed by 0.01 e in the median, and by about 0.3 e at most, in perchlorates, where our DFT code's match a calculation with all the electrons."}, "notes": ["Sites are numbered by element in the order of the structure's list, and are given only where an element's atoms differ by 0.05 e or more.", "A Bader charge is not an oxidation state: in a salt it's usually smaller, and in an alloy it also counts how the atoms share the space.", "Our own script averages the atoms' charges, and gives any maximum of the density on a bond between two like atoms of a non-metal or metalloid to those atoms.", "The values leave out spin–orbit coupling.", "The remaining notes are on the crystal's structure and ground state.", "A partly filled 5f shell has several states in r²SCAN, and a calculation can end in one that is up to 0.1 eV per atom above the lowest, with another gap and another ranking of the magnetic orders.", "The ground state's moments on neptunium are the spins alone, without the orbital moments that spin–orbit coupling brings. The real moments on neptunium, and their order, may be quite different, or they may vanish.", "r²SCAN puts the filled 5f levels of neptunium too high and the empty ones too low, so the real gap may be much wider than r²SCAN's.", "With spin–orbit coupling a gap in r²SCAN is usually too narrow, so it needn't be nearer the real one than the gap without.", "r²SCAN can choose the wrong magnetic order, or give one to a crystal that really has none."], "caution": "The crystal's structure or ground state is in some doubt; see the notes after the results.", "structure": {"cell": {"a": 3.45, "b": 13.41, "c": 11.273}, "sites": [["Ca", "4a", 0, 0.082, 0], ["Ca", "4a", 0, 0.1466, 0.3703], ["Np", "4a", 0, 0.2246, 0.6404], ["Ta", "4a", 0, 0.4758, 0.2249], ["N", "4a", 0, 0.0599, 0.6446], ["N", "4a", 0, 0.2672, 0.0209], ["N", "4a", 0, 0.3004, 0.2498], ["N", "4a", 0, 0.383, 0.6692], ["N", "4a", 0, 0.4962, 0.8874]], "relaxed_in": "r²SCAN", "starting_structure": "a calculated one from the Alexandria database"}, "values": {"mean_charges_e": {"Ca": 1.52, "Np": 2.3, "Ta": 2.45, "N": -1.56}, "charges_of_unlike_sites_e": {"N1": -1.59, "N2": -1.47, "N3": -1.42, "N4": -1.61, "N5": -1.7}, "mean_basin_volumes_Å3": {"Ca": 12.7, "Np": 15.2, "Ta": 11.2, "N": 15.7}}, "ground_state": {"method": "r²SCAN", "program": "our DFT code", "energy_above_hull_meV_per_atom": 58, "magnetic_order": "antiferromagnetic"}, "notes_on_the_results": {"notes": ["The remaining notes are on the crystal's structure and ground state.", "The ground state's band edges weren't searched for again with spin–orbit coupling, so its gap with that may be too wide."]}, "run_times": {"this_property": ["Our DFT code, r²SCAN single point with Bader charges (36 atoms, 96 k-points, spin-polarised): 2.1 min on 16 vCPUs (Intel Xeon)."]}}